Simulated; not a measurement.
{"formula": "LaIn3S6", "space_group": "P2_1/m", "property": "lattice thermal conductivity", "of": {"temperature_K": 300}, "method": {"name": "the phonons' Boltzmann equation with three-phonon, four-phonon and isotope scattering, and wave-like tunnelling between branches, on forces from r²SCAN", "program": "The DFT code, phono3py 4.13 and FourPhonon 1.3, with our own scripts for the force constants", "known_error": "In our test of r²SCAN near 300 K on 7 crystals with such strongly damped phonons, it was typically a factor of 1.4 from the measured value, and mostly too low."}, "notes": ["The crystal is taken as perfectly ordered, and any mixing of its elements on one kind of site, as in a solid solution, would usually lower the conductivity, and greatly if their masses differ widely.", "The conductivity is a mean over directions, for the perfect lattice as it is at 0 K, whether or not that survives to this temperature.", "The force constants were fitted to the forces in 70 randomly displaced supercells, with Born charges found by perturbation theory with r²SCAN.", "The strongest bonds set the cubic forces' share, which says little of a loosely held atom.", "The carriers' medians are weighted by the heat that each mode carries, and that of the free path needn't be the product of the other two. These medians follow whichever modes still carry the heat, so more scattering can raise them.", "The carriers' speed along a direction is only its part that way, and the figures that name no direction are of the mean.", "Branches are counted from the lowest at each wavevector.", "The phonons' mesh has 325 wavevectors, and a listed mode's share of the heat is that of all its equivalent wavevectors together. The modes nearest Γ also stand for the longer waves that the mesh misses, so their shares, and those of the lowest frequencies, depend on the mesh.", "Tunnelling between branches is in the conductivity, and is left out of the shares of the heat and of the medians.", "An element's sites are numbered in the order in which the structure lists them.", "Wavevectors q are in the reciprocal axes of the conventional cell.", "The remaining notes are on the crystal's structure and ground state.", "The gap in r²SCAN is typically 20 to 30% too narrow, by our tests."], "caution": "Some of these results are doubtful; see the notes after them.", "structure": {"cell": {"a": 11.044, "b": 3.921, "c": 11.359, "beta": 113.07}, "sites": [["La", "2e", 0.2094, 0.25, 0.0591], ["In", "2e", 0.3331, 0.25, 0.4487], ["In", "2e", 0.6015, 0.25, 0.1705], ["In", "2e", 0.9814, 0.25, 0.7028], ["S", "2e", 0.1028, 0.25, 0.4513], ["S", "2e", 0.2389, 0.25, 0.7923], ["S", "2e", 0.5585, 0.25, 0.3928], ["S", "2e", 0.5801, 0.25, 0.9246], ["S", "2e", 0.7555, 0.25, 0.7307], ["S", "2e", 0.9634, 0.25, 0.1074]], "relaxed_in": "r²SCAN", "starting_structure": "a calculated one from the Alexandria database"}, "values": {"conductivity_W_per_m_K": 1.3, "conductivity_by_axis_W_per_m_K": {"a": 1.1, "b": 1.8, "c": 0.82}, "principal_conductivities_W_per_m_K": [0.82, 1.2, 1.8], "isotopically_pure_conductivity_W_per_m_K": 1.3, "conductivity_in_100_nm_grains_W_per_m_K": 1.1, "conductivity_by_axis_within_one_100_nm_grain_W_per_m_K": {"a": 0.92, "b": 1.5, "c": 0.67}, "frequency_below_which_heat_is_carried_in_100_nm_grains_cm-1": {"50%": 44, "90%": 140}, "percent_of_heat_by_the_lowest_three_branches_in_100_nm_grains": 54, "lattice_thermal_diffusivity_mm2_per_s": 0.76, "isochoric_heat_capacity_MJ_per_m3_K": 1.7, "heat_carriers": {"median_free_path_nm": 17, "median_speed_km_per_s": 2.1, "median_lifetime_ps": 7.9, "percent_of_heat_capacity_that_carries_half_the_heat": 0.52}, "heat_carriers_along_the_best_direction": {"median_speed_km_per_s": 1.5, "median_lifetime_ps": 5.3, "percent_of_heat_capacity_that_carries_half_the_heat": 0.67}, "heat_carriers_along_the_worst_direction": {"median_speed_km_per_s": 1.5, "median_lifetime_ps": 10, "percent_of_heat_capacity_that_carries_half_the_heat": 0.22}, "frequency_below_which_heat_is_carried_cm-1": {"50%": 37, "90%": 122}, "percent_of_heat_by_frequency_cm-1": {"0 to 20": 13, "20 to 40": 41, "40 to 60": 16, "60 to 80": 8, "80 to 100": 8, "100 to 120": 3, "120 to 140": 3, "140 to 160": 2, "160 to 180": 1, "over 180": 5}, "percent_of_heat_by_branch": {"1": 15, "2": 25, "3": 25, "4": 2, "5": 2, "6": 2, "7 to 60": 30}, "modes_that_carry_the_most_heat": [{"branch": 3, "at": "q = (0, 1/13, 0)", "equivalent_wavevectors": 2, "frequency_cm-1": 33, "speed_km_per_s": 4.9, "lifetime_ps": 23, "percent_of_heat": 5.9}, {"branch": 3, "at": "q = (1/5, 0, 0)", "equivalent_wavevectors": 2, "frequency_cm-1": 32, "speed_km_per_s": 4.7, "lifetime_ps": 21, "percent_of_heat": 4.7}, {"branch": 2, "at": "q = (0, 1/13, 1/5)", "equivalent_wavevectors": 4, "frequency_cm-1": 24, "speed_km_per_s": 2.5, "lifetime_ps": 26, "percent_of_heat": 2.8}, {"branch": 3, "at": "q = (0, 0, 1/5)", "equivalent_wavevectors": 2, "frequency_cm-1": 27, "speed_km_per_s": 4.0, "lifetime_ps": 18, "percent_of_heat": 2.8}, {"branch": 2, "at": "q = (0, 1/13, 0)", "equivalent_wavevectors": 2, "frequency_cm-1": 18, "speed_km_per_s": 2.7, "lifetime_ps": 32, "percent_of_heat": 2.6}, {"branch": 3, "at": "q = (0, 1/13, 1/5)", "equivalent_wavevectors": 4, "frequency_cm-1": 39, "speed_km_per_s": 4.1, "lifetime_ps": 8.4, "percent_of_heat": 2.4}, {"branch": 2, "at": "q = (1/5, 1/13, 0)", "equivalent_wavevectors": 4, "frequency_cm-1": 24, "speed_km_per_s": 2.5, "lifetime_ps": 23, "percent_of_heat": 2.4}, {"branch": 3, "at": "q = (1/5, 1/13, −1/5)", "equivalent_wavevectors": 4, "frequency_cm-1": 44, "speed_km_per_s": 3.9, "lifetime_ps": 9.0, "percent_of_heat": 2.4}], "heat_capacity_weighted_anharmonic_linewidth_percent_of_frequency": 4.3, "cubic_forces_at_classical_thermal_displacements_percent_of_harmonic": 19, "four_phonon_percent_of_heat_carrying_phonons_scattering": 9, "tunnelling_percent_of_conductivity": 22}, "ground_state": {"method": "r²SCAN", "program": "dft", "energy_above_hull_meV_per_atom": 31, "magnetic_order": "none"}, "notes_on_the_results": {"notes": ["The direction of the lowest principal value lies 6° from c.", "The conductivity would be 8% higher without four-phonon scattering, and unchanged in the relaxation-time approximation.", "Our own correction for the longest sound waves, which phono3py's mesh samples poorly, gives 14% of the conductivity.", "The grains' walls are taken to scatter every phonon. The conductivity in grains includes 0.29 W/(m K) of tunnelling, which was calculated again with the walls' scattering added to the modes' widths. The values by axis within one grain include tunnelling.", "Tunnelling isn't calculated again for the mean values without four-phonon scattering and with one isotope of each element, but is held at 0.29 W/(m K).", "By the fitted force constants, the lowest optical mode at Γ is 46 cm⁻¹, moving the atoms mostly along b, with 69% of its kinetic energy on In (40% on In3 and 23% on In2), 20% on S and 10% on La; and the lowest mode of the waves that double the cell, at q = (0, 0, 1/2), is 27 cm⁻¹, moving the atoms mostly along b, with 39% of its kinetic energy on In (32% on In2), 33% on La and 28% on S. Under 40 cm⁻¹ the fit can be off by tens of cm⁻¹, and can hide a weak instability. A mode can be low because its atoms are heavy, so these shares needn't show which atom is held most loosely.", "At 300 K its phonons are strongly damped. Heat then also shifts their frequencies, which is left out, and can change the value by a third or more.", "A separate calculation of its harmonic spectrum, by frozen waves, found no imaginary mode at its own wavevectors."]}, "run_times": {"this_property": ["Drawing of randomly displaced supercells: 2 s on 4 vCPUs (AMD EPYC).", "r²SCAN single point, 74 runs: from 10 s (60 atoms, 5 k-points) to 41 s (100 atoms, 2×2×2 k-mesh) on 16 vCPUs (AMD EPYC), summing to 27 min.", "r²SCAN DFPT permittivity and Born charges with their ground state (20 atoms, 40 k-points, 120-point k-mesh for the density and further k-points of its own for the field's response): 2.3 min on 16 vCPUs (AMD EPYC).", "phono3py and FourPhonon, phonon Boltzmann transport with three-phonon scattering and randomly sampled four-phonon processes, after a fit of force constants to given forces (20 atoms, 325 three-phonon q-points): 7.7 min on 16 vCPUs (AMD EPYC).", "Together these used 9.8 vCPU-hours."]}}